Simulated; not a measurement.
{"material": "amorphous B₀.₆Ba₀.₄O₁.₃ on GaN", "family": "amorphous insulators on GaN and silicon carbide", "design": {"channel": "GaN", "host": "B", "guest": "Ba", "share": 0.4, "nitrogen": 0}, "what": "one cell of amorphous B₀.₆Ba₀.₄O₁.₃", "formula": "Ba20B30O65", "method": "Quenched from the melt with the learned potential PET-MAD, which also gave the vibrations, and relaxed with its cell in r²SCAN (our DFT code). The gap with vibrations is from one snapshot, so its difference from the gap at rest is noisy. A gap is at Γ. It passes over one filled level for every 20 anions, and up to as many empty ones that are spread over fewer than ten atoms. The optical permittivity is from r²SCAN in VASP.", "check_against_measurements": {"summary": "Barriers for holes were compared with 18 photoemission values from three groups, mostly of simple oxides on GaN. A change of insulator within one group's values was 0.63 eV off, against 1.03 eV for predicting no change, but among the metal oxides alone it was hardly better than predicting no change. Barriers for electrons failed the same check (1.6 eV off, no better than no change), and oxynitrides, the interface's own dipole and the other properties are unchecked.", "properties": {"barrier for holes": {"bar": "missed, with an error in a change of 0.63 eV, where 0.5 was allowed and predicting no change gives 1.03", "least_change_taken_as_resolved": "0.65 eV"}}, "failed": {"barrier for electrons": "an error in a change of 1.63 eV, against a bar of 0.50 and 1.60 for predicting no change"}}, "known_limit": "Against 12 measured cases on GaN and SiC, ten of this method's conduction edges were within about 0.8 eV, as often high as low. MgO's was about 3 eV too low, and that of an oxide of Al and Ti 1.5 eV too high. So a change in the barrier for electrons between insulators was no better than predicting none.", "caveats": ["By our own rule, a cell is partly crystallised if its cations' strongest Bragg peak is over half a perfect crystal's. Glassy ones have 0.15 to 0.4 of it, and some lie between.", "The hybrid's gaps of these glasses can miss those of real films by about 2 eV either way. Silica's is 9.9 eV against a measured 8.9 (Afanas'ev and Stesmans, 2000), and MgO's barriers on GaN are 2.3 eV for holes and 0.1 for electrons, against a measured 1.2 and 2.8 (Supardan and colleagues, 2019)."], "quench_ps": 14.1, "partly_crystallised": false, "density_g_cm3": 3.437, "optical_permittivity_zz": 2.492, "gap_ev": {"r2scan": 3.829, "hse06": 4.857, "dielectric_dependent_pbe0": 7.003, "dielectric_dependent_pbe0_with_vibrations": 6.783}, "cations": {"B": {"anions_around": 2.6, "median_bond_angstrom": 1.356}, "Ba": {"anions_around": 6.8, "median_bond_angstrom": 2.763}}, "largest_force_left_ev_angstrom": 0.413, "structure_from_learned_potential": {"lattice_angstrom": [[12.876, 0.0, 0.0], [0.0, 12.876, 0.0], [0.0, 0.0, 12.876]], "sites_fractional": [["O", 0.079, 0.0871, 0.783], ["Ba", 0.9772, 0.3932, 0.3631], ["Ba", 0.8936, 0.3963, 0.0669], ["O", 0.2086, 0.2343, 0.1557], ["Ba", 0.67, 0.2722, 0.3101], ["O", 0.592, 0.9405, 0.4755], ["Ba", 0.1386, 0.7723, 0.5073], ["B", 0.4642, 0.146, 0.1698], ["O", 0.5826, 0.8811, 0.6973], ["O", 0.9151, 0.0123, 0.267], ["O", 0.9357, 0.8026, 0.4671], ["O", 0.8777, 0.6294, 0.088], ["O", 0.3338, 0.7373, 0.4325], ["O", 0.8027, 0.4199, 0.2468], ["O", 0.1932, 0.4863, 0.3237], ["Ba", 0.9692, 0.2699, 0.715], ["Ba", 0.2916, 0.3762, 0.8016], ["O", 0.8506, 0.2475, 0.4081], ["O", 0.3491, 0.139, 0.6035], ["Ba", 0.5907, 0.7101, 0.5706], ["B", 0.1555, 0.0021, 0.5995], ["B", 0.141, 0.5676, 0.3624], ["B", 0.8884, 0.9513, 0.1966], ["Ba", 0.1028, 0.6213, 0.8314], ["B", 0.3626, 0.6578, 0.7388], ["O", 0.5144, 0.1069, 0.6756], ["B", 0.7227, 0.1721, 0.8351], ["B", 0.5572, 0.5014, 0.4521], ["B", 0.1434, 0.5407, 0.5646], ["Ba", 0.7173, 0.0379, 0.6357], ["O", 0.1508, 0.9365, 0.3645], ["O", 0.0684, 0.9213, 0.9937], ["O", 0.6868, 0.0918, 0.8781], ["O", 0.1355, 0.6137, 0.6372], ["O", 0.5015, 0.5181, 0.0224], ["B", 0.2588, 0.3089, 0.0852], ["O", 0.6955, 0.4879, 0.752], ["O", 0.7494, 0.5006, 0.9395], ["O", 0.2532, 0.0964, 0.8474], ["Ba", 0.1011, 0.1476, 0.9997], ["O", 0.7009, 0.2063, 0.511], ["B", 0.4909, 0.4302, 0.9809], ["O", 0.1461, 0.7428, 0.0152], ["O", 0.7649, 0.2192, 0.1201], ["B", 0.7226, 0.4921, 0.8452], ["O", 0.6624, 0.8364, 0.8671], ["O", 0.3156, 0.5965, 0.7993], ["O", 0.1996, 0.2031, 0.7043], ["Ba", 0.0154, 0.1125, 0.4217], ["B", 0.3391, 0.7213, 0.3361], ["B", 0.1084, 0.8329, 0.0058], ["B", 0.0103, 0.0252, 0.722], ["O", 0.2589, 0.2824, 0.9836], ["O", 0.0936, 0.424, 0.8026], ["O", 0.0049, 0.3109, 0.9182], ["B", 0.2463, 0.9531, 0.3502], ["O", 0.4101, 0.7203, 0.6806], ["B", 0.1595, 0.3471, 0.5513], ["B", 0.1848, 0.1241, 0.7769], ["O", 0.5133, 0.9127, 0.8759], ["O", 0.2404, 0.2759, 0.5393], ["Ba", 0.6516, 0.6409, 0.0687], ["Ba", 0.2172, 0.5682, 0.1359], ["O", 0.6147, 0.0195, 0.2984], ["O", 0.1955, 0.4473, 0.577], ["B", 0.243, 0.18, 0.5983], ["B", 0.5848, 0.8618, 0.9432], ["O", 0.8701, 0.1536, 0.5665], ["O", 0.9134, 0.0109, 0.7546], ["O", 0.7745, 0.8236, 0.5751], ["O", 0.8893, 0.0958, 0.034], ["O", 0.1012, 0.5656, 0.4662], ["Ba", 0.4464, 0.137, 0.8968], ["O", 0.5957, 0.7172, 0.2539], ["B", 0.7769, 0.514, 0.2855], ["O", 0.1298, 0.2472, 0.3224], ["Ba", 0.3227, 0.3297, 0.3361], ["O", 0.0624, 0.482, 0.9758], ["O", 0.2209, 0.9235, 0.6096], ["Ba", 0.605, 0.3432, 0.6321], ["O", 0.0587, 0.3248, 0.5423], ["O", 0.3427, 0.9653, 0.3376], ["O", 0.4317, 0.2671, 0.7137], ["Ba", 0.8565, 0.9265, 0.9239], ["O", 0.5439, 0.4077, 0.4083], ["B", 0.825, 0.1547, 0.0793], ["O", 0.0327, 0.2959, 0.1719], ["O", 0.4578, 0.0762, 0.1011], ["B", 0.6118, 0.6264, 0.3012], ["O", 0.4723, 0.2158, 0.2374], ["B", 0.9028, 0.67, 0.0022], ["O", 0.3469, 0.7124, 0.2387], ["O", 0.8649, 0.8783, 0.1345], ["O", 0.1123, 0.6526, 0.3061], ["O", 0.7565, 0.2461, 0.7807], ["O", 0.1766, 0.0972, 0.5537], ["B", 0.8559, 0.813, 0.5228], ["B", 0.4331, 0.1743, 0.6638], ["B", 0.6061, 0.9831, 0.3882], ["B", 0.5849, 0.879, 0.7975], ["O", 0.5642, 0.5983, 0.3931], ["B", 0.1201, 0.2609, 0.2186], ["O", 0.9225, 0.7153, 0.9179], ["O", 0.0495, 0.9864, 0.6288], ["Ba", 0.9322, 0.7247, 0.2741], ["O", 0.8406, 0.5724, 0.3448], ["O", 0.2989, 0.3934, 0.1318], ["Ba", 0.4138, 0.9464, 0.5909], ["Ba", 0.4826, 0.8796, 0.2044], ["B", 0.8078, 0.2046, 0.496], ["O", 0.5827, 0.834, 0.04], ["O", 0.6779, 0.5531, 0.2536], ["B", 0.056, 0.404, 0.9013], ["O", 0.482, 0.3456, 0.9325], ["O", 0.5651, 0.5201, 0.5557]]}, "structure_after_r2scan": {"lattice_angstrom": [[12.375, 0.02, 0.431], [0.02, 12.484, 0.305], [0.431, 0.305, 12.877]], "sites_fractional": [["O", 0.0495, 0.0641, 0.807], ["Ba", 0.9899, 0.4041, 0.3653], ["Ba", 0.8992, 0.4032, 0.0699], ["O", 0.2379, 0.2778, 0.1538], ["Ba", 0.67, 0.2984, 0.3325], ["O", 0.6178, 0.9588, 0.4895], ["Ba", 0.1806, 0.7779, 0.4461], ["B", 0.4829, 0.179, 0.1682], ["O", 0.6042, 0.8395, 0.7317], ["O", 0.8969, 0.0045, 0.2742], ["O", 0.9704, 0.8349, 0.4414], ["O", 0.8667, 0.6427, 0.0784], ["O", 0.3743, 0.7544, 0.3358], ["O", 0.8231, 0.4349, 0.2533], ["O", 0.1866, 0.5003, 0.2535], ["Ba", 0.968, 0.2544, 0.7207], ["Ba", 0.2772, 0.3655, 0.8085], ["O", 0.8545, 0.2514, 0.4196], ["O", 0.3411, 0.1102, 0.6287], ["Ba", 0.6497, 0.6662, 0.6211], ["B", 0.1471, 0.9735, 0.6184], ["B", 0.1501, 0.5879, 0.3006], ["B", 0.8216, 0.9753, 0.2215], ["Ba", 0.0829, 0.6406, 0.7751], ["B", 0.3631, 0.6478, 0.7331], ["O", 0.5093, 0.0717, 0.6982], ["B", 0.709, 0.1488, 0.8629], ["B", 0.5523, 0.5033, 0.4705], ["B", 0.1629, 0.5393, 0.5069], ["Ba", 0.7211, 0.017, 0.6561], ["O", 0.1941, 0.9846, 0.3496], ["O", 0.0157, 0.8831, 0.0454], ["O", 0.6633, 0.0646, 0.9015], ["O", 0.1611, 0.6055, 0.5838], ["O", 0.4684, 0.5757, 0.9762], ["B", 0.2675, 0.3099, 0.0479], ["O", 0.7295, 0.512, 0.7556], ["O", 0.7317, 0.5043, 0.9513], ["O", 0.2243, 0.0429, 0.8693], ["Ba", 0.0843, 0.1411, 0.0222], ["O", 0.6991, 0.2115, 0.5373], ["B", 0.4773, 0.5032, 0.9108], ["O", 0.144, 0.7515, 0.959], ["O", 0.7431, 0.2363, 0.1255], ["B", 0.7308, 0.5081, 0.8534], ["O", 0.6259, 0.7934, 0.9195], ["O", 0.2964, 0.5978, 0.7959], ["O", 0.1886, 0.179, 0.7345], ["Ba", 0.0227, 0.1128, 0.4213], ["B", 0.3987, 0.6762, 0.2805], ["B", 0.082, 0.82, 0.9997], ["B", 0.9906, 0.9939, 0.7495], ["O", 0.2792, 0.2288, 0.9799], ["O", 0.0756, 0.4318, 0.7711], ["O", 0.0212, 0.3144, 0.9162], ["B", 0.2915, 0.9977, 0.3693], ["O", 0.4297, 0.699, 0.6716], ["B", 0.1624, 0.3351, 0.5421], ["B", 0.1628, 0.0903, 0.8019], ["O", 0.475, 0.8701, 0.8852], ["O", 0.2412, 0.2612, 0.5659], ["Ba", 0.6206, 0.6288, 0.0973], ["Ba", 0.2575, 0.598, 0.0704], ["O", 0.6406, 0.0815, 0.3301], ["O", 0.2075, 0.4362, 0.5063], ["B", 0.2338, 0.1592, 0.6257], ["B", 0.5259, 0.8269, 0.9736], ["O", 0.8736, 0.1414, 0.5739], ["O", 0.8857, 0.9804, 0.7762], ["O", 0.8118, 0.814, 0.5737], ["O", 0.8641, 0.1068, 0.0293], ["O", 0.1216, 0.581, 0.4121], ["Ba", 0.4196, 0.0886, 0.9157], ["O", 0.6216, 0.7336, 0.2809], ["B", 0.7931, 0.5304, 0.2921], ["O", 0.1468, 0.2613, 0.3209], ["Ba", 0.335, 0.3699, 0.3295], ["O", 0.0227, 0.508, 0.9334], ["O", 0.2199, 0.8976, 0.597], ["Ba", 0.6022, 0.3267, 0.6825], ["O", 0.0563, 0.3177, 0.544], ["O", 0.3897, 0.0022, 0.3893], ["O", 0.4209, 0.2317, 0.7438], ["Ba", 0.817, 0.9141, 0.9553], ["O", 0.5137, 0.43, 0.4105], ["B", 0.7996, 0.1673, 0.0798], ["O", 0.0428, 0.2837, 0.1708], ["O", 0.4773, 0.0945, 0.1189], ["B", 0.6262, 0.6395, 0.3329], ["O", 0.4891, 0.2624, 0.2182], ["B", 0.8919, 0.6669, 0.9828], ["O", 0.4194, 0.6044, 0.216], ["O", 0.7542, 0.9304, 0.1673], ["O", 0.132, 0.686, 0.2546], ["O", 0.7508, 0.2296, 0.8141], ["O", 0.1569, 0.0814, 0.5849], ["B", 0.8912, 0.8243, 0.5084], ["B", 0.4249, 0.1417, 0.6886], ["B", 0.6317, 0.0276, 0.415], ["B", 0.5718, 0.8352, 0.8293], ["O", 0.576, 0.6135, 0.4297], ["B", 0.1393, 0.2758, 0.216], ["O", 0.9027, 0.7165, 0.895], ["O", 0.0459, 0.9427, 0.6687], ["Ba", 0.9396, 0.7598, 0.2452], ["O", 0.8591, 0.5967, 0.3376], ["O", 0.2811, 0.4133, 0.0157], ["Ba", 0.4266, 0.9179, 0.6033], ["Ba", 0.5307, 0.9139, 0.242], ["B", 0.8087, 0.2034, 0.5105], ["O", 0.4993, 0.8175, 0.0724], ["O", 0.6815, 0.5538, 0.2839], ["B", 0.0394, 0.4184, 0.8746], ["O", 0.4891, 0.4342, 0.8432], ["O", 0.5767, 0.4895, 0.5712]]}, "run_times": ["r²SCAN and HSE06 on the channel's crystal in our DFT code (4 atoms): 11 s on 16 vCPUs (Intel Xeon).", "melt, quench and vibrations of the glass with PET-MAD, 6 runs (115 atoms): 2,493 to 4,988 s each on 4 vCPUs (AMD EPYC).", "r²SCAN relaxation of the glass in our DFT code, 6 runs (115 atoms): 607 to 1,363 s each on 16 vCPUs (Intel Xeon).", "levels of the glass in our DFT code, once with HSE06 and twice with dielectric-dependent PBE0, 6 runs (115 atoms): 420 to 1,497 s each on 16 vCPUs (Intel Xeon).", "melt and quench of the insulator on the channel with PET-MAD, 10 runs (292 atoms): 1,234 to 1,642 s each on 16 vCPUs (AMD EPYC).", "r²SCAN relaxation of the stack in our DFT code, 10 runs (382 atoms): 577 to 1,642 s each on 16 vCPUs (Intel Xeon)."]}